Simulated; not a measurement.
{"formula": "Zr2Pd8Si", "space_group": "Immm", "property": "optical response and colour of a metal", "method": {"name": "r²SCAN", "program": "dft", "known_error": "In our tests on 21 metals, its reflectance near 633 nm missed the measured one by 4 percentage points in the median, but by 19 to 28 in copper, TiN and AuAl₂, and in an earlier test by 38 in VN."}, "notes": ["The spectrum is that of independent particles, without local fields or spin–orbit coupling. The free electrons' damping isn't calculated, but taken as 0.1 eV. The transitions between bands are smeared by 0.1 eV, and their lifetimes, which would smooth peaks and dips, are left out.", "A reflectance is a flat surface's at normal incidence, and the colour is that of its mirror reflection in daylight. They and ε are means over polarisations. The film is free-standing and has that mean ε, and the sunlight is AM1.5G. The sphere is far smaller than the wavelength, and a value for a range is a mean over photon energy. The dip is the lowest clear local minimum from 390 to 750 nm, and its place is only rough.", "The lowest plasmon is taken as the first energy at which ε₁ rises through zero with an ε₂ under 2, or under 5 if that zero is sharp."], "values": {"unscreened_plasma_energy_of_free_electrons_eV": 2.91, "least_unscreened_plasma_energy_over_polarisations_eV": 1.99, "polarisation_of_plasmon_and_onset": "along a", "lowest_plasmon_eV": null, "interband_onset_eV": null, "reflectance_percent": {"450 nm": 51, "550 nm": 52, "633 nm": 49, "650 nm": 49}, "permittivity_at_633_nm": {"ε1": 11, "ε2": 21}, "dip_in_reflectance": {"wavelength_nm": 670, "reflectance_percent": 48}, "interband_ε2": {"0.5 eV": 38, "0.75 eV": 25, "1 eV": 26, "1.25 eV": 25, "1.5 eV": 23, "2 eV": 21, "3 eV": 20, "5 eV": 9.5}, "colour_CIELAB": {"L*": 77, "a*": -3, "b*": 0, "C*": 3}, "sunlight_absorbed_by_an_opaque_piece_percent": 47, "daylight_through_a_10_nm_film_percent": 18, "width_of_hyperbolic_range_eV": 0.0, "absorption_of_a_small_sphere_in_water_um2_per_um3": {"400 to 700 nm": 10, "700 to 1350 nm": 4.8}, "mean_interband_ε2_from_800_to_2500_nm": 26}, "structure": {"cell": {"a": 4.587, "b": 5.684, "c": 13.503}, "sites": [["Zr", "4i", 0, 0, 0.1883], ["Pd", "4g", 0, 0.254, 0], ["Pd", "4j", 0.5, 0, 0.3132], ["Pd", "8l", 0, 0.2576, 0.3687], ["Si", "2c", 0.5, 0.5, 0]], "relaxed_in": "r²SCAN", "starting_structure": "a calculated one from the Alexandria database"}, "ground_state": {"method": "r²SCAN", "program": "dft", "energy_above_hull_meV_per_atom": 89, "magnetic_order": "none"}, "notes_on_the_results": {"notes": ["The free electrons' plasma energy is 2.91 eV (3.6 along a, 2.9 along b and 2.0 along c). The plasmon is given for light polarised along a, where the crystal conducts best. That polarisation's ε₁ first rises through zero at 1.50 eV, but with an ε₂ of 14 that is too damped to count as a plasmon. That polarisation has no plasmon up to 24 eV.", "Up to 8 eV, the mean ε₂ of the transitions between bands has a local peak of 26 at 2.4 eV. For light polarised along a, the ε₂ of the transitions between bands is already over 1 at 0.3 eV, the lowest energy that is looked at, so no onset is given.", "At 633 nm, depending on the polarisation, it reflects 44% along a, 51% along b and 52% along c, a contrast of 8 points.", "The absorption of a small sphere of it in water has no strong, clear peak between 0.5 and 5 eV, but rises to 57 μm² per μm³ by 5 eV. The sphere's plasmon needs ε₁ near −3.5 and a small ε₂.", "From 0.32 eV to 1.49 eV, ε₁ is negative for one polarisation and positive for another, and that is the widest of several such stretches. But to count as hyperbolic it has to be larger in size than ε₂ in both, and no such range is 0.05 eV wide. Within that stretch it comes nearest at 0.68 eV, where ε is −24 + 39i along a, 12 + 23i along b and 16 + 26i along c."]}, "run_times": {"this_property": ["r²SCAN single point with independent-particle optics (11 atoms, 320 k-points, 160-point k-mesh for the optics, 191 bands, k·p interpolation between the k-points): 4.8 min on 4 vCPUs (Intel Xeon)."]}}